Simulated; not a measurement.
{"formula": "TiCo2Ni6", "space_group": "C2/m", "property": "relaxed structure and formation energy", "method": {"name": "r²SCAN", "program": "dft", "known_error": "On magnetic metals in our tests, it missed measured formation enthalpies by 0.08 eV per atom and volumes by 2% on average. Its competing phases and elements may have used any of our builds. Put on one zero, their energies agreed within 0.13 meV per atom in nine of ten, but about one magnetic run in fifty ended in another state."}, "notes": ["A learned potential took the relaxation's first steps, and DFT finished it. No distortion of lower symmetry was looked for, except any that an order of spins or orbitals brings, so the crystal may be unstable against one.", "The hull is built from a list of measured and predicted phases of these elements, in the same method. Most of those were relaxed by a learned potential and then loosely by DFT, which in a few left the potential's cell as it was.", "In our tests the cohesive energies of 22 transition metals missed by 0.4 eV per atom on average, and a compound carries its elements' errors in proportion.", "The states at the Fermi level are averaged over about 0.1 eV.", "A label such as Ni1 counts that element's sites, in the structure's order.", "The formation energy is relative to ω-Ti (lower in r²SCAN than its usual form), ferromagnetic fcc Co (lower in r²SCAN than its usual form) and ferromagnetic fcc Ni.", "Our list of phases has no other structure of this formula, so none was compared.", "r²SCAN puts the magnetic metals Cr, Fe and Co too low in energy beside many of their compounds, so one that has been made can seem unstable, most of all where that element is among its competing phases. In our tests, the formation energies of CoSb, Co₂P, Zr₂Co, HfCo₂, FeGe, FeSi and Cr₃Si lay about 0.1 to 0.2 eV per atom above measured ones, but those of Pt's alloys with Cr or Fe (CrPt₃, FePt, FePt₃ and Fe₃Pt) lay about as far below.", "r²SCAN can give a metal moments that are too large, or that the real one lacks, and can choose the wrong order."], "values": {"formation_energy_eV_per_atom": -0.108, "energy_above_hull_meV_per_atom": 110, "cohesive_energy_eV_per_atom": 4.78, "band_gap_eV": 0.0, "states_at_fermi_level_per_eV_per_atom": 0.99, "unenhanced_sommerfeld_coefficient_mJ_per_K2_per_mol_of_atoms": 2.34, "density_g_per_cm3": 8.63, "volume_Å3_per_atom": 11.07, "magnetic_order": "ferromagnetic", "kind_of_order_is_decided_in_this_method": true, "net_moment_μB_per_formula_unit": 6.36, "dimensions_of_bonding": 3, "is_polar": false, "nearest_neighbours_Å": {"Co–Ni": 2.43, "Ni–Ni": 2.46, "Ti–Ni": 2.51}, "neighbours": {"Ti": "8 Ni (4 at 2.51 and 4 at 2.53 Å) and 4 Co at 2.56 Å [cuboctahedron]", "Co": "10 Ni at 2.43 to 2.61 Å and 2 Ti at 2.56 Å [cuboctahedron]", "Ni1": "3 Co (1 at 2.45 and 2 at 2.51 Å), 8 Ni at 2.46 to 2.52 Å and 1 Ti at 2.53 Å [cuboctahedron]", "Ni2": "5 Ni (2 at 2.48, 1 at 2.50 and 2 at 2.53 Å), 4 Co (2 at 2.49, 1 at 2.58 and 1 at 2.61 Å) and 3 Ti (2 at 2.51 and 1 at 2.53 Å) [cuboctahedron]", "Ni3": "3 Co (2 at 2.43 and 1 at 2.44 Å) and 9 Ni at 2.46 to 2.52 Å [cuboctahedron]"}, "shortest_distances_of_other_pairs_Å": {"Ti–Ti": 3.5, "Co–Co": 3.5}, "lowest_mixture_of_other_formulas": [{"formula": "TiNi3", "space_group": "P6_3/mmc", "share_of_atoms": 0.444, "formation_energy_eV_per_atom": -0.465, "structure_is_from": "the Materials Project"}, {"formula": "CoNi", "space_group": "Pmma", "share_of_atoms": 0.413, "formation_energy_eV_per_atom": -0.024, "structure_is_from": "our own calculations"}, {"formula": "CoNi8", "space_group": "I4/mmm", "share_of_atoms": 0.143, "formation_energy_eV_per_atom": -0.007, "structure_is_from": "Alexandria"}], "energy_above_that_mixture_meV_per_atom": 110}, "structure": {"cell": {"a": 7.988, "b": 3.497, "c": 7.55, "beta": 109.14}, "sites": [["Ti", "2a", 0, 0, 0], ["Co", "4i", 0.3226, 0, 0.7654], ["Ni", "4i", 0.0018, 0, 0.3352], ["Ni", "4i", 0.3354, 0, 0.1154], ["Ni", "4i", 0.3355, 0, 0.4471]], "relaxed_in": "r²SCAN", "before_relaxation": {"source": "a calculated one from the Alexandria database", "space_group": "C2/m", "cell": {"a": 8.024, "b": 3.534, "c": 7.587, "beta": 108.96}, "sites": [["Ti", "2a", 0, 0, 0], ["Co", "4i", 0.3255, 0, 0.7674], ["Ni", "4i", 0.0016, 0, 0.3335], ["Ni", "4i", 0.3353, 0, 0.1167], ["Ni", "4i", 0.3349, 0, 0.4468]]}}, "run_times": {"relaxation_and_ground_state": ["The learned potential PET-OMat, first guess at the structure, which DFT may not use (9 atoms): 9 s on 4 vCPUs (Intel Xeon).", "r²SCAN single point (9 atoms, 98 k-points, spin-polarised): 63 s on 4 vCPUs (Intel Xeon).", "r²SCAN single point, 4 runs (18 atoms, spin-polarised, light settings): from 85 s (160 k-points) to 6.4 min (192 k-points) on 16 vCPUs (Intel Xeon), summing to 15 min.", "r²SCAN single point (18 atoms, 200 k-points, spin-polarised, light settings): 26 min on 32 vCPUs (Intel Xeon).", "r²SCAN relaxation, 6 runs (spin-polarised): from 48 s (9 atoms, 450 k-points, 5 steps) to 2.9 min (18 atoms, 216 k-points, 8 steps) on 16 vCPUs (Intel Xeon), summing to 7.3 min.", "r²SCAN single point, 10 runs (9 atoms, 320 k-points, light settings): from 13 s to 56 s (spin-polarised) on 4 vCPUs (Intel Xeon), summing to 5.7 min.", "r²SCAN single point, 27 runs (spin-polarised): from 11 s (9 atoms, 384 k-points, light settings) to 4.4 min (18 atoms, 576 k-points) on 16 vCPUs (Intel Xeon), summing to 21 min.", "r²SCAN single point with band energies, 2 runs (9 atoms, 1,152 k-points, bands at 307 k-points, spin-polarised): 40 to 77 s each on 16 vCPUs (Intel Xeon).", "Together these used 26 vCPU-hours."]}}